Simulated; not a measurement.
{"formula": "SrLaPS", "space_group": "R3m", "property": "surface energy and band edges", "of": {"face": "(1 0 -1 7)", "terminations": ["half a plane of Sr, with S at 0.64 Å beneath it as cut", "half a plane of Sr, with P at 0.66 Å beneath it as cut"]}, "method": {"name": "r²SCAN+rVV10 on a slab", "program": "dft"}, "notes": ["The cut leaves half of one plane on each side, and a face that ends in a whole plane can have very different values.", "The cut breaks 5.2 Sr–P (3.08 Å), 5.2 Sr–S (3.07 Å), 2.1 La–P (2.92 Å) and 2.1 La–S (3.04 Å) bonds per nm², for the two new faces together.", "The slab's two sides differ, so its energy and stress are their means, and any pair of numbers is in the order of the terminations.", "The slab is bare and stoichiometric. A learned potential (PET-OMat) chose its cut.", "The remaining notes are on the crystal's structure and ground state.", "The gap in r²SCAN+rVV10 is typically 20 to 30% too narrow, by our tests."], "caution": "Some of these results are doubtful; see the notes after them.", "structure": {"cell": {"a": 4.286, "c": 20.951}, "sites": [["Sr", "3a", 0, 0, 0], ["La", "3a", 0, 0, 0.4956], ["P", "3a", 0, 0, 0.7546], ["S", "3a", 0, 0, 0.2467]], "relaxed_in": "r²SCAN+rVV10", "starting_structure": "a calculated one from the Alexandria database", "slab": {"atoms": 80, "thickness_A": 23.3, "surface_cell": {"a": 8.57, "b": 11.33, "gamma": 100.9}}}, "values": {"mean_surface_energy_J_per_m2": null, "ionisation_energy_eV": null, "electron_affinity_eV": null}, "ground_state": {"method": "r²SCAN+rVV10", "program": "dft", "energy_above_hull_meV_per_atom": 67, "magnetic_order": "none"}, "notes_on_the_results": {"notes": ["As cut, the slab has an electric field inside, from a polar cut or from charge that passes between its sides, and it wasn't relaxed. Another termination of this face needn't have one. Such a field tilts a slab's levels, and makes its energy depend on its thickness. So its figures are unreliable, and none is given as a value."], "on_the_method": {"known_error": "None applies, since it gives no value."}}, "run_times": {"this_property": ["The learned potential PET-OMat, first guess at the structure, which DFT may not use (4 atoms): 9 s on 4 vCPUs (Intel Xeon).", "The learned potential PET-OMat, screening and relaxations of candidate slabs, 4 runs (at most 128 atoms): from 25 s (1 face) to 91 s (13 faces) on 16 vCPUs, summing to 3.1 min.", "r²SCAN+rVV10 single point, 8 runs (cell with vacuum): from 8 s (28 atoms, 9 k-points) to 51 s (80 atoms, 6 k-points) on 16 vCPUs, summing to 3.9 min.", "r²SCAN+rVV10 single point, 6 runs: from 11 s (4 atoms, 120 k-points) to 70 s (4 atoms, 2,002 k-points) on 4 vCPUs (Intel Xeon), summing to 2.5 min.", "r²SCAN+rVV10 relaxation in a fixed cell, 2 runs (9 k-points, cell with vacuum, 4 steps): 20 s (40 atoms) and 37 s (28 atoms) on 16 vCPUs.", "r²SCAN+rVV10 single point with band energies (40 atoms, 16 k-points, bands at 20 k-points, cell with vacuum): 67 s on 16 vCPUs (Intel Xeon).", "r²SCAN+rVV10 single point with band energies, 2 runs (4 atoms, bands at 1 k-point): 4 s (64 k-points) and 8 s (196 k-points) on 4 vCPUs (Intel Xeon).", "HSE06 single point with band energies (4 atoms, 196 k-points, bands at 1 k-point): 8 s on 16 vCPUs (AMD EPYC).", "HSE06 single point (28 atoms, 9 k-points, cell with vacuum): 1.8 min on 16 vCPUs (Intel Xeon).", "Together these used 3.1 vCPU-hours.", "These runs were for 5 cuts of its faces together."]}}